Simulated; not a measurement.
{"series": "Se in place of the N on the dangling bonds in a stack of SiO₂ on the polar faces of Al₀.₂₅Ga₀.₇₅N", "what_changes": "the site", "about": "These values are gathered from the members' own records, and the series may have further members that aren't given here. A pair of members is compared in the methods that have both. The methods disagree on it if two put it in opposite orders, each by more than any stated margin, and it's otherwise too close to tell if one is within that margin. Signs are counted likewise. A percentage is null where the mean size is within the margin. Agreement between methods doesn't show that they're right.", "quantities": [{"quantity": "the energy that passivation takes up, in eV, with atoms exchanged with their elements and the Fermi level at mid-gap in Al₀.₂₅Ga₀.₇₅N", "methods_and_checks": ["Plane-wave PAW DFT, with waves that fade out about a cutoff of 510 eV and end at 561, the one k-point (¼, ¼, ¼) and 0.01 eV of Gaussian smearing. The meta-GGA r²SCAN and the screened hybrid HSE06 each relaxed all the atoms, at a fixed lattice. The learned potential PET-MAD proposed the forms. Each defect is in its lowest held charge, and a group such as OH is whole unless a note says otherwise. A layer's band edges are calculated apart, in the same functional on a k-mesh, and lined up by the potential at its inner atoms. They are the bulk material's, and lack a thin layer's confinement, though a monolayer's are those of the lone sheet. A crystal's have r²SCAN's shift from spin–orbit coupling, which nothing else has, and a glass's lie in the tails of its bands. Against 10 measured activation energies of H₂'s reaction with dangling bonds and of the H's loss, with zero-point terms, HSE06 was 0.35 eV off on average (16% of their size). That missed our marks, but beat predicting no change between like cases. The others' mean misses were: HISS 0.36 eV (17%), r²SCAN 0.39 eV (18%). At the Si and Ge of a channel, its barriers counted from H₂ in the gas were on average 0.33 eV too low (21%), and its energies to free an H atom 0.48 eV too high (18%). Some of the measured barriers count from H₂ dissolved in the oxide, which could move that first error by 0.1 eV (6%) either way. Those are all in Si, SiGe, SiC or SiO₂, and no other material's, passivant's or step's energy was checked. r²SCAN's anharmonic X–H stretches were on average 2.6% from 12 measured ones, some of them on free surfaces. That failed our check, as it did no better between like cases than predicting no change. Against 10 measured levels of dangling bonds at Si and SiC under SiO₂, HSE06 was 0.58 eV off on average (28% of the gap). That failed our check, as it did no better between like cases than predicting no change. On Si its +1/0 levels were on average 0.31 eV too low (28%), and its 0/−1 levels 0.13 eV too high (12%). On SiC those of a C adatom over a second-layer C, which may not be the measured centre, were 2.01 eV too high (62%). On the hollow site, which was tried afterwards, its +1/0 level was 0.43 eV too low (13%), and its 0/−1 level 0.92 eV too high (28%). Against 46 measured levels of main-group defects in bulk crystals, placed in the middle of such stacks' channels, HSE06 gave a value for 43, and was 0.13 eV off on average (7% of the gap). That missed our marks, but beat predicting no change between like cases. Against 24 measured levels of transition metals placed likewise, HSE06 was 0.18 eV off on average (13% of the gap). That passed our check. Against 9 measured levels in insulators, which are less surely assigned, HSE06 gave a value for 7, and was 0.54 eV off on average (8% of the insulator's calculated gap), mostly too low. That missed our marks, but beat predicting no change between like cases. Against 36 measured valence offsets at insulators, HSE06 was 0.73 eV off on average (36% of their size), mostly too low. That missed our marks, but beat predicting no change between like cases. HSE06's isotropic hyperfine couplings were a median of 22% from 9 measured ones. That missed our marks, but beat predicting no change between like cases. For SiO₂ on the polar faces of Al₀.₂₅Ga₀.₇₅N, the HSE06 barrier for holes from Al₀.₂₅Ga₀.₇₅N into amorphous SiO₂, at its (0001) face, is 2.27 eV (70%) under one laboratory's measurement."], "members": [{"member": "a dangling bond on N, backed by three Ga, at H176, 1.1 Å into the Al₀.₂₅Ga₀.₇₅N from interface 2, the N face, (000-1), of Al₀.₂₅Ga₀.₇₅N under SiO₂", "note": "Bare: In HSE06's charge +1 every held start rebonded, so that the defect left the site at which it was made, or spread into the glass. A level to a charge that stayed includes that rearrangement, which needn't be undone when the carrier returns. Bare: In charge +1 the atoms ended in different forms in HSE06 and r²SCAN, so part of their difference is one of structure. With the passivant: In HSE06's charge +2 and +1 every held start rebonded, so that the defect left the site at which it was made, or spread into the glass. A level to a charge that stayed includes that rearrangement, which needn't be undone when the carrier returns.", "HSE06": 0.08, "HISS": 0.13, "r²SCAN": 0.3}, {"member": "a dangling bond on N, backed by two Al and one Ga, at H174, 1.0 Å into the Al₀.₂₅Ga₀.₇₅N from interface 2, the N face, (000-1), of Al₀.₂₅Ga₀.₇₅N under SiO₂", "note": "At mid-gap HSE06 has the charge −1 when bare, and 0 with the passivant. With the passivant: In HSE06's charge +2 every held start rebonded, so that the defect left the site at which it was made, or spread into the glass. A level to a charge that stayed includes that rearrangement, which needn't be undone when the carrier returns.", "HSE06": -0.25, "HISS": -0.3, "r²SCAN": 0.1}, {"member": "a dangling bond on N, backed by two Ga and one Al, at H175, 1.1 Å into the Al₀.₂₅Ga₀.₇₅N from interface 2, the N face, (000-1), of Al₀.₂₅Ga₀.₇₅N under SiO₂", "note": "At mid-gap HSE06 has the charge −1 when bare, and 0 with the passivant. ", "HSE06": -0.74, "HISS": -0.74, "r²SCAN": -0.41}], "agreement": {"margin": 0.05, "all methods": {"on_each_member's_sign": {"agree": 2, "disagree": 1}, "on_each_pair's_order": {"agree": 3, "disagree": 0}}, "HISS against HSE06": {"on_each_member's_sign": {"agree": 3, "disagree": 0}, "on_each_pair's_order": {"agree": 3, "disagree": 0}, "mean_difference": 0.0, "mean_absolute_difference_as_percent_of_the_mean_size": 9.3, "mean_absolute_difference_in_changes_between_members_as_percent_of_their_mean_size": 12.2}, "r²SCAN against HSE06": {"on_each_member's_sign": {"agree": 2, "disagree": 1}, "on_each_pair's_order": {"agree": 3, "disagree": 0}, "mean_difference": 0.3, "mean_absolute_difference_as_percent_of_the_mean_size": 84.1, "mean_absolute_difference_in_changes_between_members_as_percent_of_their_mean_size": 15.9}}}, {"quantity": "the level +2/+1 with the passivant, in eV over the valence edge of Al₀.₂₅Ga₀.₇₅N", "methods_and_checks": ["Plane-wave PAW DFT, with waves that fade out about a cutoff of 510 eV and end at 561, the one k-point (¼, ¼, ¼) and 0.01 eV of Gaussian smearing. The meta-GGA r²SCAN and the screened hybrid HSE06 each relaxed all the atoms, at a fixed lattice. The learned potential PET-MAD proposed the forms. Each defect is in its lowest held charge, and a group such as OH is whole unless a note says otherwise. A layer's band edges are calculated apart, in the same functional on a k-mesh, and lined up by the potential at its inner atoms. They are the bulk material's, and lack a thin layer's confinement, though a monolayer's are those of the lone sheet. A crystal's have r²SCAN's shift from spin–orbit coupling, which nothing else has, and a glass's lie in the tails of its bands. Against 10 measured activation energies of H₂'s reaction with dangling bonds and of the H's loss, with zero-point terms, HSE06 was 0.35 eV off on average (16% of their size). That missed our marks, but beat predicting no change between like cases. The others' mean misses were: HISS 0.36 eV (17%), r²SCAN 0.39 eV (18%). At the Si and Ge of a channel, its barriers counted from H₂ in the gas were on average 0.33 eV too low (21%), and its energies to free an H atom 0.48 eV too high (18%). Some of the measured barriers count from H₂ dissolved in the oxide, which could move that first error by 0.1 eV (6%) either way. Those are all in Si, SiGe, SiC or SiO₂, and no other material's, passivant's or step's energy was checked. r²SCAN's anharmonic X–H stretches were on average 2.6% from 12 measured ones, some of them on free surfaces. That failed our check, as it did no better between like cases than predicting no change. Against 10 measured levels of dangling bonds at Si and SiC under SiO₂, HSE06 was 0.58 eV off on average (28% of the gap). That failed our check, as it did no better between like cases than predicting no change. On Si its +1/0 levels were on average 0.31 eV too low (28%), and its 0/−1 levels 0.13 eV too high (12%). On SiC those of a C adatom over a second-layer C, which may not be the measured centre, were 2.01 eV too high (62%). On the hollow site, which was tried afterwards, its +1/0 level was 0.43 eV too low (13%), and its 0/−1 level 0.92 eV too high (28%). Against 46 measured levels of main-group defects in bulk crystals, placed in the middle of such stacks' channels, HSE06 gave a value for 43, and was 0.13 eV off on average (7% of the gap). That missed our marks, but beat predicting no change between like cases. Against 24 measured levels of transition metals placed likewise, HSE06 was 0.18 eV off on average (13% of the gap). That passed our check. Against 9 measured levels in insulators, which are less surely assigned, HSE06 gave a value for 7, and was 0.54 eV off on average (8% of the insulator's calculated gap), mostly too low. That missed our marks, but beat predicting no change between like cases. Against 36 measured valence offsets at insulators, HSE06 was 0.73 eV off on average (36% of their size), mostly too low. That missed our marks, but beat predicting no change between like cases. HSE06's isotropic hyperfine couplings were a median of 22% from 9 measured ones. That missed our marks, but beat predicting no change between like cases. For SiO₂ on the polar faces of Al₀.₂₅Ga₀.₇₅N, the HSE06 barrier for holes from Al₀.₂₅Ga₀.₇₅N into amorphous SiO₂, at its (0001) face, is 2.27 eV (70%) under one laboratory's measurement."], "members": [{"member": "a dangling bond on N, backed by three Ga, at H176, 1.1 Å into the Al₀.₂₅Ga₀.₇₅N from interface 2, the N face, (000-1), of Al₀.₂₅Ga₀.₇₅N under SiO₂", "note": "In HSE06 these two charges are never the lowest together. Bare: In HSE06's charge +1 every held start rebonded, so that the defect left the site at which it was made, or spread into the glass. A level to a charge that stayed includes that rearrangement, which needn't be undone when the carrier returns. Bare: In charge +1 the atoms ended in different forms in HSE06 and r²SCAN, so part of their difference is one of structure. With the passivant: In HSE06's charge +2 and +1 every held start rebonded, so that the defect left the site at which it was made, or spread into the glass. A level to a charge that stayed includes that rearrangement, which needn't be undone when the carrier returns.", "HSE06": 1.5, "HISS": 1.9, "TASK": 0.93, "r²SCAN": 0.82}, {"member": "a dangling bond on N, backed by two Al and one Ga, at H174, 1.0 Å into the Al₀.₂₅Ga₀.₇₅N from interface 2, the N face, (000-1), of Al₀.₂₅Ga₀.₇₅N under SiO₂", "note": "In HSE06 these two charges are never the lowest together. With the passivant: In HSE06's charge +2 every held start rebonded, so that the defect left the site at which it was made, or spread into the glass. A level to a charge that stayed includes that rearrangement, which needn't be undone when the carrier returns.", "HSE06": 0.59, "HISS": 0.83, "TASK": -0.29, "r²SCAN": -0.15}, {"member": "a dangling bond on N, backed by two Ga and one Al, at H175, 1.1 Å into the Al₀.₂₅Ga₀.₇₅N from interface 2, the N face, (000-1), of Al₀.₂₅Ga₀.₇₅N under SiO₂", "HSE06": -0.04, "HISS": 0.21, "TASK": -0.74}], "agreement": {"margin": 0.05, "HISS against HSE06": {"on_each_member's_sign": {"agree": 2, "disagree": 0, "too_close_to_tell": 1}, "on_each_pair's_order": {"agree": 3, "disagree": 0}, "mean_difference": 0.297, "mean_absolute_difference_as_percent_of_the_mean_size": 41.8, "mean_absolute_difference_in_changes_between_members_as_percent_of_their_mean_size": 10.4}, "TASK against HSE06": {"on_each_member's_sign": {"agree": 1, "disagree": 1, "too_close_to_tell": 1}, "on_each_pair's_order": {"agree": 3, "disagree": 0}, "mean_difference": -0.717, "mean_absolute_difference_as_percent_of_the_mean_size": 100.9, "mean_absolute_difference_in_changes_between_members_as_percent_of_their_mean_size": 20.1}, "r²SCAN against HSE06": {"on_each_member's_sign": {"agree": 1, "disagree": 1}, "on_each_pair's_order": {"agree": 1, "disagree": 0}, "mean_difference": -0.71, "mean_absolute_difference_as_percent_of_the_mean_size": 67.9, "mean_absolute_difference_in_changes_between_members_as_percent_of_their_mean_size": 6.6}}}, {"quantity": "the level +2/0 with the passivant, in eV over the valence edge of Al₀.₂₅Ga₀.₇₅N", "methods_and_checks": ["Plane-wave PAW DFT, with waves that fade out about a cutoff of 510 eV and end at 561, the one k-point (¼, ¼, ¼) and 0.01 eV of Gaussian smearing. The meta-GGA r²SCAN and the screened hybrid HSE06 each relaxed all the atoms, at a fixed lattice. The learned potential PET-MAD proposed the forms. Each defect is in its lowest held charge, and a group such as OH is whole unless a note says otherwise. A layer's band edges are calculated apart, in the same functional on a k-mesh, and lined up by the potential at its inner atoms. They are the bulk material's, and lack a thin layer's confinement, though a monolayer's are those of the lone sheet. A crystal's have r²SCAN's shift from spin–orbit coupling, which nothing else has, and a glass's lie in the tails of its bands. Against 10 measured activation energies of H₂'s reaction with dangling bonds and of the H's loss, with zero-point terms, HSE06 was 0.35 eV off on average (16% of their size). That missed our marks, but beat predicting no change between like cases. The others' mean misses were: HISS 0.36 eV (17%), r²SCAN 0.39 eV (18%). At the Si and Ge of a channel, its barriers counted from H₂ in the gas were on average 0.33 eV too low (21%), and its energies to free an H atom 0.48 eV too high (18%). Some of the measured barriers count from H₂ dissolved in the oxide, which could move that first error by 0.1 eV (6%) either way. Those are all in Si, SiGe, SiC or SiO₂, and no other material's, passivant's or step's energy was checked. r²SCAN's anharmonic X–H stretches were on average 2.6% from 12 measured ones, some of them on free surfaces. That failed our check, as it did no better between like cases than predicting no change. Against 10 measured levels of dangling bonds at Si and SiC under SiO₂, HSE06 was 0.58 eV off on average (28% of the gap). That failed our check, as it did no better between like cases than predicting no change. On Si its +1/0 levels were on average 0.31 eV too low (28%), and its 0/−1 levels 0.13 eV too high (12%). On SiC those of a C adatom over a second-layer C, which may not be the measured centre, were 2.01 eV too high (62%). On the hollow site, which was tried afterwards, its +1/0 level was 0.43 eV too low (13%), and its 0/−1 level 0.92 eV too high (28%). Against 46 measured levels of main-group defects in bulk crystals, placed in the middle of such stacks' channels, HSE06 gave a value for 43, and was 0.13 eV off on average (7% of the gap). That missed our marks, but beat predicting no change between like cases. Against 24 measured levels of transition metals placed likewise, HSE06 was 0.18 eV off on average (13% of the gap). That passed our check. Against 9 measured levels in insulators, which are less surely assigned, HSE06 gave a value for 7, and was 0.54 eV off on average (8% of the insulator's calculated gap), mostly too low. That missed our marks, but beat predicting no change between like cases. Against 36 measured valence offsets at insulators, HSE06 was 0.73 eV off on average (36% of their size), mostly too low. That missed our marks, but beat predicting no change between like cases. HSE06's isotropic hyperfine couplings were a median of 22% from 9 measured ones. That missed our marks, but beat predicting no change between like cases. For SiO₂ on the polar faces of Al₀.₂₅Ga₀.₇₅N, the HSE06 barrier for holes from Al₀.₂₅Ga₀.₇₅N into amorphous SiO₂, at its (0001) face, is 2.27 eV (70%) under one laboratory's measurement."], "members": [{"member": "a dangling bond on N, backed by three Ga, at H176, 1.1 Å into the Al₀.₂₅Ga₀.₇₅N from interface 2, the N face, (000-1), of Al₀.₂₅Ga₀.₇₅N under SiO₂", "note": "Bare: In HSE06's charge +1 every held start rebonded, so that the defect left the site at which it was made, or spread into the glass. A level to a charge that stayed includes that rearrangement, which needn't be undone when the carrier returns. Bare: In charge +1 the atoms ended in different forms in HSE06 and r²SCAN, so part of their difference is one of structure. With the passivant: In HSE06's charge +2 and +1 every held start rebonded, so that the defect left the site at which it was made, or spread into the glass. A level to a charge that stayed includes that rearrangement, which needn't be undone when the carrier returns.", "HSE06": 1.32, "HISS": 1.65, "TASK": 0.65, "r²SCAN": 0.73}, {"member": "a dangling bond on N, backed by two Al and one Ga, at H174, 1.0 Å into the Al₀.₂₅Ga₀.₇₅N from interface 2, the N face, (000-1), of Al₀.₂₅Ga₀.₇₅N under SiO₂", "note": "With the passivant: In HSE06's charge +2 every held start rebonded, so that the defect left the site at which it was made, or spread into the glass. A level to a charge that stayed includes that rearrangement, which needn't be undone when the carrier returns.", "HSE06": 0.5, "HISS": 0.71, "TASK": -0.19, "r²SCAN": -0.09}], "agreement": {"margin": 0.05, "HISS against HSE06": {"on_each_member's_sign": {"agree": 2, "disagree": 0}, "on_each_pair's_order": {"agree": 1, "disagree": 0}, "mean_difference": 0.27, "mean_absolute_difference_as_percent_of_the_mean_size": 29.7, "mean_absolute_difference_in_changes_between_members_as_percent_of_their_mean_size": 14.6}, "TASK against HSE06": {"on_each_member's_sign": {"agree": 1, "disagree": 1}, "on_each_pair's_order": {"agree": 1, "disagree": 0}, "mean_difference": -0.68, "mean_absolute_difference_as_percent_of_the_mean_size": 74.7, "mean_absolute_difference_in_changes_between_members_as_percent_of_their_mean_size": 2.4}, "r²SCAN against HSE06": {"on_each_member's_sign": {"agree": 1, "disagree": 1}, "on_each_pair's_order": {"agree": 1, "disagree": 0}, "mean_difference": -0.59, "mean_absolute_difference_as_percent_of_the_mean_size": 64.8, "mean_absolute_difference_in_changes_between_members_as_percent_of_their_mean_size": 0.0}}}, {"quantity": "the level +1/0 with the passivant, in eV over the valence edge of Al₀.₂₅Ga₀.₇₅N", "methods_and_checks": ["Plane-wave PAW DFT, with waves that fade out about a cutoff of 510 eV and end at 561, the one k-point (¼, ¼, ¼) and 0.01 eV of Gaussian smearing. The meta-GGA r²SCAN and the screened hybrid HSE06 each relaxed all the atoms, at a fixed lattice. The learned potential PET-MAD proposed the forms. Each defect is in its lowest held charge, and a group such as OH is whole unless a note says otherwise. A layer's band edges are calculated apart, in the same functional on a k-mesh, and lined up by the potential at its inner atoms. They are the bulk material's, and lack a thin layer's confinement, though a monolayer's are those of the lone sheet. A crystal's have r²SCAN's shift from spin–orbit coupling, which nothing else has, and a glass's lie in the tails of its bands. Against 10 measured activation energies of H₂'s reaction with dangling bonds and of the H's loss, with zero-point terms, HSE06 was 0.35 eV off on average (16% of their size). That missed our marks, but beat predicting no change between like cases. The others' mean misses were: HISS 0.36 eV (17%), r²SCAN 0.39 eV (18%). At the Si and Ge of a channel, its barriers counted from H₂ in the gas were on average 0.33 eV too low (21%), and its energies to free an H atom 0.48 eV too high (18%). Some of the measured barriers count from H₂ dissolved in the oxide, which could move that first error by 0.1 eV (6%) either way. Those are all in Si, SiGe, SiC or SiO₂, and no other material's, passivant's or step's energy was checked. r²SCAN's anharmonic X–H stretches were on average 2.6% from 12 measured ones, some of them on free surfaces. That failed our check, as it did no better between like cases than predicting no change. Against 10 measured levels of dangling bonds at Si and SiC under SiO₂, HSE06 was 0.58 eV off on average (28% of the gap). That failed our check, as it did no better between like cases than predicting no change. On Si its +1/0 levels were on average 0.31 eV too low (28%), and its 0/−1 levels 0.13 eV too high (12%). On SiC those of a C adatom over a second-layer C, which may not be the measured centre, were 2.01 eV too high (62%). On the hollow site, which was tried afterwards, its +1/0 level was 0.43 eV too low (13%), and its 0/−1 level 0.92 eV too high (28%). Against 46 measured levels of main-group defects in bulk crystals, placed in the middle of such stacks' channels, HSE06 gave a value for 43, and was 0.13 eV off on average (7% of the gap). That missed our marks, but beat predicting no change between like cases. Against 24 measured levels of transition metals placed likewise, HSE06 was 0.18 eV off on average (13% of the gap). That passed our check. Against 9 measured levels in insulators, which are less surely assigned, HSE06 gave a value for 7, and was 0.54 eV off on average (8% of the insulator's calculated gap), mostly too low. That missed our marks, but beat predicting no change between like cases. Against 36 measured valence offsets at insulators, HSE06 was 0.73 eV off on average (36% of their size), mostly too low. That missed our marks, but beat predicting no change between like cases. HSE06's isotropic hyperfine couplings were a median of 22% from 9 measured ones. That missed our marks, but beat predicting no change between like cases. For SiO₂ on the polar faces of Al₀.₂₅Ga₀.₇₅N, the HSE06 barrier for holes from Al₀.₂₅Ga₀.₇₅N into amorphous SiO₂, at its (0001) face, is 2.27 eV (70%) under one laboratory's measurement."], "members": [{"member": "a dangling bond on N, backed by three Ga, at H176, 1.1 Å into the Al₀.₂₅Ga₀.₇₅N from interface 2, the N face, (000-1), of Al₀.₂₅Ga₀.₇₅N under SiO₂", "note": "In HSE06 these two charges are never the lowest together. Bare: In HSE06's charge +1 every held start rebonded, so that the defect left the site at which it was made, or spread into the glass. A level to a charge that stayed includes that rearrangement, which needn't be undone when the carrier returns. Bare: In charge +1 the atoms ended in different forms in HSE06 and r²SCAN, so part of their difference is one of structure. With the passivant: In HSE06's charge +2 and +1 every held start rebonded, so that the defect left the site at which it was made, or spread into the glass. A level to a charge that stayed includes that rearrangement, which needn't be undone when the carrier returns.", "HSE06": 1.14, "HISS": 1.4, "TASK": 0.36, "r²SCAN": 0.63}, {"member": "a dangling bond on N, backed by two Al and one Ga, at H174, 1.0 Å into the Al₀.₂₅Ga₀.₇₅N from interface 2, the N face, (000-1), of Al₀.₂₅Ga₀.₇₅N under SiO₂", "note": "In HSE06 these two charges are never the lowest together. With the passivant: In HSE06's charge +2 every held start rebonded, so that the defect left the site at which it was made, or spread into the glass. A level to a charge that stayed includes that rearrangement, which needn't be undone when the carrier returns.", "HSE06": 0.41, "HISS": 0.59, "TASK": -0.08, "r²SCAN": -0.02}, {"member": "a dangling bond on N, backed by two Ga and one Al, at H175, 1.1 Å into the Al₀.₂₅Ga₀.₇₅N from interface 2, the N face, (000-1), of Al₀.₂₅Ga₀.₇₅N under SiO₂", "HSE06": 0.22, "HISS": 0.41, "TASK": -0.27}], "agreement": {"margin": 0.05, "HISS against HSE06": {"on_each_member's_sign": {"agree": 3, "disagree": 0}, "on_each_pair's_order": {"agree": 3, "disagree": 0}, "mean_difference": 0.21, "mean_absolute_difference_as_percent_of_the_mean_size": 35.6, "mean_absolute_difference_in_changes_between_members_as_percent_of_their_mean_size": 8.7}, "TASK against HSE06": {"on_each_member's_sign": {"agree": 1, "disagree": 2}, "on_each_pair's_order": {"agree": 3, "disagree": 0}, "mean_difference": -0.587, "mean_absolute_difference_as_percent_of_the_mean_size": 99.4, "mean_absolute_difference_in_changes_between_members_as_percent_of_their_mean_size": 31.5}, "r²SCAN against HSE06": {"on_each_member's_sign": {"agree": 1, "disagree": 0, "too_close_to_tell": 1}, "on_each_pair's_order": {"agree": 1, "disagree": 0}, "mean_difference": -0.47, "mean_absolute_difference_as_percent_of_the_mean_size": 60.6, "mean_absolute_difference_in_changes_between_members_as_percent_of_their_mean_size": 11.0}}}]}